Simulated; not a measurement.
{"material": "amorphous Hf₃₂Te₆₈ oxide", "nominal_atomic_percent": {"Hf": 10.67, "O": 66.67, "Te": 22.67}, "how_its_cells_were_made": "The learned potential PET-MAD-S 1.6 cooled 6 melts of about 102 atoms (starting temperature 3900 to 4400 K) at 86 to 97 K/ps, with its pressure corrected to DFT's, to 45% of their starting temperature, and then to 300 K in a few ps. VASP, in r²SCAN+rVV10 without spin, then relaxed each glass's atoms and volume at 0 K. Springs kept the hot anions from pairing. So fast a quench leaves more disorder than a real glass has, and the composition may really crystallise or unmix.", "cells": 6, "density": {"method": "The volume that VASP's r²SCAN+rVV10 gave after the learned potential's quench.", "known_error": "It was 4% from the measured density (root mean square) in 45 oxide glasses and dense films.", "g_per_cm3": 6.28}, "thermal_conductivity": {"method": "Calculated by the harmonic theory of Allen and Feldman, in r²SCAN+rVV10 without spin, by our plane-wave PAW DFT code. That relaxed each cell's atoms again at its volume, to 0.003 eV/Å, and found its force constants by perturbation theory, at 500 eV and Γ. They were interpolated to 4×4×4 wavevectors, with the long-ranged forces of the Born charges. A mode's diffusivity sums its couplings to the others by the heat flux, and we gave that sum's delta function a Gaussian's standard deviation of 0.91 to 0.99 meV, which is four spacings of the lower half of the modes. The modes have Bose–Einstein statistics, and the structure is frozen at every temperature. Anharmonicity, the long free paths of sound waves, any electrons' heat and a film's interfaces are left out.", "known_error": "It usually reads low, and it failed its check on films. For about 55 bulk oxide glasses at room temperature, it gave a median 0.8 of the measured value, and 0.65 to 1.1 for eight in ten. About a quarter of those were measured as diffusivities, which we multiplied by our own heat capacities. For 19 oxide and nitride films the median was 0.8 too, but that range was 0.5 to 1.6, and it predicted the changes between one laboratory's films no better than assuming none. In–Zn and In–Ga–Zn oxides read 0.45 to 0.75, and no oxide of Hf or Zr could be checked. Other temperatures are nearly unchecked, and the cold values can be much lower still, as Si₃N₄'s was at 100 K.", "numerical_tests": "In tests on three to fourteen oxide cells each, other k-points, a higher cutoff or HSE06 moved the value at 300 K by under 2%. Twice the atoms moved Al₂O₃'s by 2%, and SiO₂'s by −1 ± 8%. VASP's force constants, with our own sum, agreed within 3% in two cells.", "cautions": ["Some of these results are doubtful; see the notes after them."], "at_300_k_w_per_m_k": 0.507, "its_standard_error_over_the_cells": 0.01, "by_cell_at_300_k_w_per_m_k": {"1": 0.475, "2": 0.522, "3": 0.481, "4": 0.493, "5": 0.516, "6": 0.556}, "thermal_diffusivity_at_300_k_mm2_per_s": 0.245, "by_temperature_w_per_m_k": {"100 K": 0.281, "150 K": 0.366, "200 K": 0.428, "250 K": 0.474, "300 K": 0.507, "400 K": 0.55, "500 K": 0.574, "600 K": 0.589}, "notes_on_the_results": {"cautions": ["In cells 1 and 3, some interpolated modes away from Γ are imaginary, and are left out."]}}, "minimum_thermal_conductivity": {"method": "Cahill and Pohl's formula, for comparison, with the speeds of sound from Voigt's averages of VASP's r²SCAN+rVV10 elastic constants. For those a learned potential proposed how the ions follow a strain.", "known_error": "For about 75 oxides and nitrides, the value at 300 K was a median 1.0 times the measured one, and 0.7 to 1.6 for eight in ten. Such cells' Young's moduli average about a fifth under the measured ones, so the speeds are probably a tenth low.", "longitudinal_and_transverse_speeds_km_per_s": [3.31, 1.93], "at_300_k_w_per_m_k": 0.61, "at_high_temperature_w_per_m_k": 0.64}, "thermodynamics": {"method": "Our harmonic sums over the same r²SCAN+rVV10 modes of our DFT code, at constant volume.", "known_error": "They weren't checked against measurements. They leave out anharmonicity, expansion, the glass transition and the configurational entropy.", "heat_capacity_j_per_g_k": {"100 K": 0.157, "150 K": 0.221, "200 K": 0.268, "250 K": 0.303, "300 K": 0.329, "400 K": 0.363, "500 K": 0.382, "600 K": 0.394}, "vibrational_entropy_at_300_k_j_per_k_and_mole_of_atoms": 23.0, "zero_point_energy_mev_per_atom": 63.6}, "vibrations": {"method": "Our sums over the same harmonic r²SCAN+rVV10 modes and Allen–Feldman diffusivities of our DFT code, with the cells pooled. A participation ratio is 1 where all atoms share a mode's energy equally.", "known_error": "They weren't checked against measurements. In four cells of various glasses, VASP's wavenumbers agreed within about 5 cm⁻¹ (root mean square). So small a cell describes the lowest band poorly, and overstates a localised mode's participation ratio.", "columns": ["per cent of the modes", "their mean diffusivity in mm²/s", "per cent of the conductivity at 300 K", "their mean participation ratio at Γ", "per cent of the infrared intensity at Γ, by the Born charges of every cell"], "by_wavenumber_per_cm": {"0 to 50": [4.0, 0.528, 11.2, 0.25, 0.3], "50 to 100": [10.5, 0.326, 17.9, 0.29, 1.5], "100 to 150": [10.3, 0.257, 13.5, 0.34, 2.6], "150 to 200": [10.2, 0.218, 11.1, 0.38, 4.1], "200 to 250": [8.9, 0.201, 8.6, 0.35, 6.2], "250 to 300": [7.2, 0.197, 6.5, 0.32, 8.4], "300 to 350": [6.6, 0.213, 6.1, 0.31, 10.1], "350 to 400": [6.3, 0.219, 5.6, 0.27, 9.6], "400 to 450": [6.0, 0.204, 4.6, 0.23, 8.3], "450 to 500": [4.7, 0.193, 3.1, 0.18, 5.6], "500 to 550": [3.3, 0.177, 1.9, 0.15, 5.9], "550 to 600": [3.3, 0.183, 1.7, 0.15, 6.8], "600 to 650": [4.4, 0.193, 2.2, 0.18, 11.4], "650 to 700": [4.1, 0.25, 2.4, 0.21, 8.3], "700 to 750": [3.9, 0.248, 2.0, 0.2, 5.3], "750 to 800": [3.6, 0.188, 1.3, 0.15, 3.4], "800 to 850": [1.9, 0.099, 0.3, 0.09, 1.4], "850 to 900": [0.8, 0.065, 0.1, 0.05, 1.0]}}, "dielectric_response": {"method": "Perturbation theory in r²SCAN+rVV10 by our DFT code, on a shifted 2×2×2 mesh, with the ions' part from the harmonic modes at Γ. One soft mode can dominate that part in a cell, so these are medians over every cell.", "known_error": "These weren't themselves checked against measurements. In 356 oxide cells both constants were a median 2% above those of a method in VASP, whose static constant erred by about 25% against measured oxides. That one was 1.6 to 1.8 times too high for five of nine films with much La or Zr, and only 0.4 to 0.6 of the four highest measured constants, those of Nb₂O₅, SrTa₂O₆, LaLuO₃ and a bismuth borate.", "electronic_dielectric_constant": 4.28, "static_dielectric_constant": 18.5, "mean_born_charges_e": {"Hf": 5.11, "O": -2.22, "Te": 4.12}}, "run_times": ["r²SCAN+rVV10 relaxation, perturbation theory with a field and Allen–Feldman sums in our DFT code, 6 runs (99 to 102 atoms): 881 to 1,028 s each on 16 vCPUs (AMD EPYC)."]}